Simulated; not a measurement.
{"material": "amorphous SiO₂/largely crystalline HfO₂ with an oxide layer of 75% Pb and 25% Ce", "family": "dipole layers between amorphous silica and largely crystalline hafnia", "design": {"dopant": "Pb", "codopant": "Ce", "share": 25}, "added_cations_1e14_per_cm2": {"Ce": 1.81, "Pb": 5.44}, "method": "Learned potentials made this structure. NEP89 quenched the two films, and PET-MAD relaxed them, and then, with every mass set to 25 u, melted the middle of the stack at 5000 K, held it at 3200 K for 4.5 ps, cooled it to 1400 K in 9 ps and then to 100 K, and relaxed it. r²SCAN at 500 eV (PAW, Γ point, dipole correction) then relaxed it for up to 12 steps, towards 0.12 eV/Å. Atoms tagged 0 stayed where the potentials put them, and those tagged 2 moved as one body. The undoped stacks' and crystalline oxides' values were calculated beforehand in the DFT code, with the same PAW files. A threshold shift is the vacuum step of a blank, which is the same stack with a layer of HfO₂, less this stack's.", "check_against_measurements": "This method missed its check: for six elements, differences between mean shifts were 0.32 V off, where 0.25 was allowed and predicting no change gives 0.44. That supports a large change's direction, and not its size. The other quantities are unchecked. No measured shift was compared for Ce. No measured shift was compared for Pb.", "limits": "There is no silicon channel, gate metal or fixed charge, and the layer was put at the interface by hand. The potentials have no explicit long-range electrostatics. PET-MAD's energies favour large dipoles more than r²SCAN's do, so it probably exaggerates differences between layers. The slab's free faces can set its gap. The melt's height is fixed by an assumed volume for each oxide, which the added thickness mostly repeats.", "note": "This is one small glass. Its step scatters from glass to glass by 0.6 to 1.2 V, depending on the layer, so only the mean of many is a prediction. A state's shares are as the DFT code divides it among the atoms, and another division would give other shares.", "zero_of_the_shifts": "The blank only adds HfO₂ to HfO₂, which should shift nothing, yet its vacuum step lies 0.26 ± 0.05 V from that of the stack with no layer, for an unknown cause. So the zero of these shifts is unsure by about that much, and those from the blank were mostly more negative than the measured ones.", "threshold_shift_of_all_cells_V": {"mean": -0.707, "standard_error": 0.065, "cells": 122, "mean_from_the_stack_with_no_layer": -0.448}, "r2SCAN": {"vacuum_step_hafnia_less_silica_eV": -0.461, "slab_gap_eV": 1.846, "highest_filled_state_shares": {"O": 0.72, "Si": 0.01, "Hf": 0.02, "Pb": 0.24, "Ce": 0.01}, "lowest_empty_state_shares": {"O": 0.06, "Si": 0.0, "Hf": 0.0, "Pb": 0.0, "Ce": 0.94}, "threshold_shift_V": -0.927, "largest_force_left_eV_per_angstrom": 0.115, "dopants": {"Ce": {"effective_coordination_number": 6.29, "oxygen_bond_angstrom": 2.272, "share_of_its_oxygens_on_Si": 0.08, "share_of_its_oxygens_on_Hf": 0.92}, "Pb": {"effective_coordination_number": 3.78, "oxygen_bond_angstrom": 2.38, "share_of_its_oxygens_on_Si": 0.12, "share_of_its_oxygens_on_Hf": 0.88}}, "Si_O_Si_bridges": 47, "oxygens_on_one_Si": 2, "O_O_bonds": 0}, "structure_from_the_learned_potentials": {"cell_angstrom": [10.5, 10.5, 30.0], "elements": "O O O Si O O Si Si O O O O O O Si O O Si Si O O O Si O O Si Si Si Si O O O Si Si O O O O O O O O O Si O Si O O O O O O Si Si Si O Si O Si O Si O O Si O Si Si O O O O O O O Hf O O O Hf O O O Hf O O O O Hf Hf Hf O Hf Hf Hf O Hf Hf O Hf O Hf Hf O O O Hf Hf O O O O O Hf O O O Hf O O O Hf Hf O Hf O Hf Hf O O O O O O O O O Hf O O O O O O O Pb Pb Ce O O O Pb Pb O O O Pb O O O Ce Pb O", "tags": "001010111011001110000110000011110101011110001100110011000111111100001100212122211211121222112121112111212212211112122212222121111112221122221212111111111111111111", "positions_angstrom": [[1.993, 1.491, 9.028], [4.124, 2.274, 7.631], [0.748, 6.545, 12.285], [9.264, 4.665, 6.107], [8.809, 10.0, 10.732], [5.684, 2.677, 5.6], [5.567, 10.463, 9.469], [3.69, 3.713, 11.435], [6.936, 0.932, 9.763], [8.797, 4.752, 7.661], [7.382, 8.332, 12.21], [0.942, 5.702, 9.812], [2.145, 7.383, 8.091], [10.11, 0.345, 8.783], [6.394, 5.038, 10.861], [2.149, 8.773, 12.476], [3.558, 3.488, 9.855], [0.971, 0.713, 8.021], [4.201, 2.12, 6.025], [4.209, 0.537, 5.663], [8.827, 8.846, 6.116], [3.641, 2.343, 12.29], [8.479, 0.25, 9.355], [0.707, 1.694, 6.738], [6.186, 9.282, 6.096], [2.077, 8.446, 6.858], [9.853, 7.606, 6.426], [4.667, 9.713, 6.484], [4.585, 1.018, 12.143], [4.732, 8.052, 12.251], [7.768, 4.754, 11.683], [6.599, 4.525, 9.337], [0.854, 7.152, 9.056], [8.899, 3.613, 11.417], [7.365, 2.613, 7.73], [5.143, 4.397, 11.662], [4.688, 10.034, 8.072], [4.04, 10.376, 13.176], [10.009, 8.762, 12.618], [0.768, 8.24, 10.271], [4.511, 0.586, 10.565], [10.065, 7.369, 8.053], [2.804, 2.816, 5.452], [7.881, 3.848, 8.648], [6.097, 1.398, 12.542], [7.535, 1.525, 13.29], [1.689, 9.894, 7.463], [1.978, 3.761, 7.729], [10.394, 4.136, 11.713], [6.16, 6.592, 10.703], [3.549, 8.567, 6.183], [7.71, 10.076, 8.12], [3.612, 8.782, 13.196], [1.022, 5.235, 11.375], [2.926, 2.761, 8.598], [8.186, 3.61, 5.434], [1.425, 3.113, 6.344], [5.968, 9.015, 10.066], [8.584, 9.419, 12.218], [8.205, 0.024, 13.323], [6.051, 8.049, 11.325], [8.583, 2.36, 12.351], [3.6, 8.001, 14.599], [0.809, 8.126, 11.891], [9.304, 6.249, 5.69], [7.235, 2.443, 6.108], [7.643, 9.903, 6.509], [7.726, 0.898, 5.817], [8.82, 3.22, 9.833], [2.465, 4.678, 11.855], [0.268, 4.088, 5.773], [0.856, 7.983, 5.875], [8.315, 4.922, 24.514], [9.402, 8.374, 20.665], [1.771, 3.169, 24.138], [9.419, 5.059, 20.843], [8.312, 1.423, 24.51], [0.299, 10.17, 22.753], [9.686, 8.419, 23.039], [4.199, 1.507, 20.876], [9.907, 3.187, 18.873], [0.297, 3.171, 22.751], [5.302, 8.457, 19.149], [6.664, 9.982, 18.68], [6.79, 8.399, 20.697], [3.022, 10.177, 22.555], [3.868, 8.435, 20.802], [1.771, 10.17, 24.14], [1.772, 6.669, 24.134], [7.022, 6.67, 24.142], [1.601, 4.898, 20.835], [3.001, 3.284, 20.382], [4.437, 8.422, 23.036], [2.832, 10.406, 20.506], [3.066, 8.422, 24.506], [8.053, 10.091, 20.345], [8.015, 6.718, 20.352], [4.058, 10.318, 18.963], [7.018, 3.169, 24.139], [9.33, 6.511, 18.696], [5.497, 1.407, 18.906], [7.935, 6.822, 16.853], [0.622, 1.421, 24.566], [2.033, 3.946, 18.676], [3.066, 4.919, 24.504], [9.685, 1.42, 23.039], [0.269, 1.232, 19.062], [5.874, 8.424, 24.566], [5.547, 3.169, 22.748], [1.434, 6.958, 19.244], [6.862, 1.276, 20.474], [1.368, 1.437, 17.441], [10.47, 8.439, 18.54], [3.024, 6.672, 22.55], [6.836, 5.011, 20.1], [5.55, 6.672, 22.752], [4.433, 1.419, 23.038], [0.624, 4.923, 24.564], [5.277, 1.025, 16.922], [8.273, 10.17, 22.555], [7.02, 10.17, 24.138], [9.683, 4.92, 23.039], [8.316, 8.42, 24.512], [5.627, 4.868, 18.41], [0.624, 8.417, 24.565], [2.925, 6.467, 20.546], [0.362, 5.04, 19.209], [4.449, 3.208, 18.856], [1.212, 9.814, 19.54], [1.705, 1.663, 20.426], [4.251, 5.344, 16.66], [8.272, 6.67, 22.556], [0.3, 6.67, 22.744], [5.873, 4.92, 24.563], [9.373, 8.24, 16.779], [6.851, 4.996, 16.843], [4.436, 4.92, 23.034], [5.871, 1.42, 24.565], [3.018, 3.166, 22.551], [3.064, 1.422, 24.514], [4.178, 4.894, 20.973], [8.269, 3.174, 22.554], [9.442, 1.272, 20.856], [5.552, 10.171, 22.746], [5.383, 6.296, 14.747], [3.235, 10.412, 16.568], [8.087, 3.132, 20.273], [1.073, 5.515, 16.885], [4.253, 6.502, 19.017], [6.925, 2.916, 18.405], [2.269, 3.42, 16.585], [8.412, 3.426, 16.323], [9.343, 10.254, 18.687], [6.694, 7.804, 15.677], [7.391, 2.078, 14.764], [0.162, 6.925, 15.217], [1.45, 8.55, 17.116], [6.738, 7.028, 18.555], [8.933, 5.658, 15.531], [2.875, 6.959, 17.109], [7.04, 10.213, 16.31], [4.421, 8.444, 17.294]]}, "structure_after_r2SCAN": {"cell_angstrom": [10.5, 10.5, 30.0], "elements": "O O O Si O O Si Si O O O O O O Si O O Si Si O O O Si O O Si Si Si Si O O O Si Si O O O O O O O O O Si O Si O O O O O O Si Si Si O Si O Si O Si O O Si O Si Si O O O O O O O Hf O O O Hf O O O Hf O O O O Hf Hf Hf O Hf Hf Hf O Hf Hf O Hf O Hf Hf O O O Hf Hf O O O O O Hf O O O Hf O O O Hf Hf O Hf O Hf Hf O O O O O O O O O Hf O O O O O O O Pb Pb Ce O O O Pb Pb O O O Pb O O O Ce Pb O", "tags": "001010111011001110000110000011110101011110001100110011000111111100001100212122211211121222112121112111212212211112122212222121111112221122221212111111111111111111", "positions_angstrom": [[1.993, 1.491, 9.028], [4.124, 2.274, 7.631], [0.797, 6.612, 12.289], [9.264, 4.665, 6.107], [8.803, 10.047, 10.736], [5.684, 2.677, 5.6], [5.576, 10.495, 9.467], [3.708, 3.772, 11.414], [6.946, 0.964, 9.732], [8.797, 4.752, 7.661], [7.405, 8.381, 12.208], [0.94, 5.717, 9.817], [2.145, 7.383, 8.091], [10.11, 0.345, 8.783], [6.418, 5.091, 10.854], [2.178, 8.866, 12.417], [3.553, 3.514, 9.84], [0.971, 0.713, 8.021], [4.201, 2.12, 6.025], [4.209, 0.537, 5.663], [8.827, 8.846, 6.116], [3.677, 2.411, 12.275], [8.479, 0.262, 9.351], [0.707, 1.694, 6.738], [6.186, 9.282, 6.096], [2.077, 8.446, 6.858], [9.853, 7.606, 6.426], [4.667, 9.713, 6.484], [4.637, 1.104, 12.121], [4.742, 8.126, 12.27], [7.792, 4.792, 11.665], [6.615, 4.555, 9.333], [0.854, 7.152, 9.056], [8.926, 3.652, 11.404], [7.365, 2.613, 7.73], [5.155, 4.453, 11.625], [4.688, 10.034, 8.072], [4.07, 10.481, 13.148], [10.033, 8.829, 12.578], [0.777, 8.263, 10.246], [4.536, 0.657, 10.547], [10.065, 7.369, 8.053], [2.804, 2.816, 5.452], [7.881, 3.848, 8.648], [6.148, 1.47, 12.528], [7.591, 1.603, 13.296], [1.689, 9.894, 7.463], [1.978, 3.761, 7.729], [10.408, 4.195, 11.721], [6.181, 6.643, 10.716], [3.549, 8.567, 6.183], [7.71, 10.076, 8.12], [3.623, 8.908, 13.176], [1.038, 5.29, 11.394], [2.926, 2.761, 8.598], [8.186, 3.61, 5.434], [1.425, 3.113, 6.344], [5.974, 9.056, 10.078], [8.591, 9.481, 12.23], [8.234, 0.092, 13.324], [6.063, 8.098, 11.347], [8.632, 2.387, 12.313], [3.566, 8.21, 14.615], [0.837, 8.185, 11.869], [9.304, 6.249, 5.69], [7.235, 2.443, 6.108], [7.643, 9.903, 6.509], [7.726, 0.898, 5.817], [8.844, 3.246, 9.82], [2.484, 4.728, 11.844], [0.268, 4.088, 5.773], [0.856, 7.983, 5.875], [8.317, 5.84, 24.491], [9.411, 9.301, 20.656], [1.773, 4.087, 24.115], [9.437, 5.953, 20.82], [8.315, 2.341, 24.487], [0.301, 11.089, 22.73], [9.688, 9.338, 23.016], [4.193, 2.397, 20.847], [9.81, 4.095, 18.751], [0.299, 4.09, 22.728], [5.336, 9.376, 19.128], [6.635, 10.951, 18.698], [6.8, 9.314, 20.673], [3.024, 11.095, 22.532], [3.883, 9.348, 20.786], [1.774, 11.088, 24.117], [1.774, 7.587, 24.111], [7.024, 7.588, 24.119], [1.623, 5.82, 20.801], [2.965, 4.182, 20.381], [4.44, 9.34, 23.014], [2.816, 11.295, 20.486], [3.068, 9.34, 24.483], [8.063, 11.014, 20.321], [8.044, 7.643, 20.325], [4.006, 11.193, 18.92], [7.02, 4.088, 24.116], [9.365, 7.418, 18.701], [5.458, 2.294, 18.932], [7.944, 7.62, 16.806], [0.625, 2.339, 24.543], [1.925, 4.692, 18.688], [3.068, 5.838, 24.482], [9.687, 2.338, 23.016], [0.269, 2.139, 19.039], [5.876, 9.342, 24.544], [5.55, 4.087, 22.726], [1.429, 7.882, 19.258], [6.866, 2.198, 20.494], [1.405, 2.252, 17.426], [10.497, 9.332, 18.497], [3.026, 7.59, 22.528], [6.85, 5.954, 20.089], [5.552, 7.59, 22.729], [4.435, 2.338, 23.016], [0.627, 5.841, 24.541], [5.17, 2.019, 16.937], [8.275, 11.089, 22.532], [7.023, 11.088, 24.116], [9.686, 5.839, 23.016], [8.318, 9.338, 24.489], [5.583, 5.718, 18.461], [0.627, 9.336, 24.542], [2.943, 7.398, 20.516], [0.379, 5.961, 19.186], [4.388, 4.104, 18.864], [1.195, 10.718, 19.526], [1.69, 2.546, 20.425], [4.237, 6.074, 16.739], [8.274, 7.588, 22.533], [0.302, 7.588, 22.722], [5.875, 5.838, 24.54], [9.411, 9.031, 16.71], [6.825, 5.797, 16.879], [4.439, 5.838, 23.012], [5.874, 2.338, 24.542], [3.021, 4.084, 22.529], [3.066, 2.34, 24.492], [4.185, 5.809, 20.928], [8.272, 4.092, 22.532], [9.451, 2.196, 20.818], [5.554, 11.09, 22.723], [5.515, 6.55, 14.824], [3.054, 11.387, 16.555], [8.087, 4.05, 20.278], [1.196, 6.447, 16.98], [4.275, 7.444, 18.974], [6.859, 3.818, 18.444], [2.348, 4.393, 16.593], [8.333, 4.128, 16.454], [9.351, 11.153, 18.654], [6.705, 8.242, 15.449], [7.46, 2.222, 14.742], [0.191, 7.66, 15.277], [1.52, 9.462, 17.103], [6.804, 7.989, 18.502], [9.069, 6.285, 15.759], [3.014, 7.907, 17.006], [6.645, 10.949, 16.241], [4.583, 9.385, 17.199]]}, "run_times": ["melt and quench of 2 cells with the learned potential PET-MAD, 64 runs (162 atoms): 2,190 to 7,304 s each on 4 vCPUs (AMD EPYC, Intel Xeon).", "r²SCAN relaxation, 128 runs (162 atoms): 320 to 14,587 s each on 16 vCPUs (AMD EPYC, Intel Xeon).", "HSE06 single point, 3 runs (162 atoms): 591 to 923 s each on 16 vCPUs (AMD EPYC)."]}